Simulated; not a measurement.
{"formula": "PbCO3", "space_group": "Pnma", "property": "lattice thermal conductivity", "of": {"temperature_K": 600}, "method": {"name": "the phonons' Boltzmann equation with three-phonon, four-phonon and isotope scattering, and wave-like tunnelling between branches, on forces from r²SCAN", "program": "The DFT code, phono3py 4.13 and FourPhonon 1.3, with our own scripts for the force constants", "known_error": "In our tests near 300 K, some in PBEsol, crystals that were too anharmonic for this method or had imaginary modes came out at 0.3 to 4 times the measured value."}, "notes": ["Wavevectors q are in the reciprocal axes of the conventional cell.", "The vibrations are calculated without spin–orbit coupling, which can shift them with such heavy atoms.", "The remaining notes are on the crystal's structure and ground state.", "The gap in r²SCAN is typically 20 to 30% too narrow, by our tests.", "With spin–orbit coupling a gap in r²SCAN is usually too narrow, so it needn't be nearer the real one than the gap without."], "caution": "Some of these results are doubtful; see the notes after them.", "structure": {"cell": {"a": 6.094, "b": 5.189, "c": 8.529}, "sites": [["Pb", "4c", 0.2459, 0.25, 0.0831], ["C", "4c", 0.0886, 0.25, 0.7397], ["O", "4c", 0.097, 0.25, 0.5888], ["O", "8d", 0.0906, 0.0351, 0.8155]], "relaxed_in": "r²SCAN", "starting_structure": "a calculated one from the Materials Project"}, "values": {"conductivity_W_per_m_K": null}, "ground_state": {"method": "r²SCAN", "program": "dft", "energy_above_hull_meV_per_atom": 0, "magnetic_order": "none"}, "notes_on_the_results": {"notes": ["The conductivity isn't settled, since at 600 K the calculated widths of its phonons are on average 40.8% of their frequencies, counting none as over 100%, and we trust this perturbation theory only up to 8%. Without four-phonon scattering, whose calculated rates are unsure once they are so high, the mean width would be 16.1%. The fitted force constants give no imaginary phonon.", "The solution itself came to 0.84 W/(m K), as a mean over directions. That and the figures below may be far off, and count as no values. In our tests, crystals that were too anharmonic mostly came out at 0.4 to 0.9 times their measured conductivities, but CuI at 4 times. The force constants were fitted to the forces in 70 randomly displaced supercells, with Born charges found by perturbation theory with r²SCAN.", "By direction, the solution came to 0.46 W/(m K) along a, 1.00 along b and 1.05 along c.", "The heat capacity is 2.59 MJ/(m³ K). In displacements as large as classical thermal motion's, the cubic forces are 18% of the harmonic ones. The strongest bonds set that figure, which says little of a loosely held atom. Over all the modes, most of which carry little heat, the phonons' widths are on average 40.8% of their frequencies, and would be 16.1% without four-phonon scattering. Four-phonon collisions make 45% of the scattering of those that carry the heat.", "Half of the heat is carried by phonons below 37 cm⁻¹, and nine tenths below 681, in a spectrum that reaches 1494 and whose widest gap runs from 255 to 665. Half is carried by free paths of over 1.3 nm, in modes that hold 1.2% of the heat capacity. Half is carried by phonons that are faster than 1.5 km/s, and half by those that live longer than 1.1 ps. These medians follow whichever modes still carry the heat, so more scattering can raise them. Those figures are of the mean over directions. In the worst one, half of the heat is carried by modes that hold 0.48% of the heat capacity, and the carriers' velocities have a median component that way of 1.1 km/s, and their lifetimes a median of 1.2 ps. In the best, those are 0.51%, 1.2 km/s and 1.2 ps.", "By frequency, in steps of 100 cm⁻¹ from zero, the shares of the heat are 77, 8, 1, 0, 0, 0, 8, 0 and 4%, with 3% above 900. By branch, counted from the lowest at each wavevector, the first 6 carry 22, 24, 10, 4, 3 and 1%, and the other 54 together 37%.", "These are the 8 modes with the largest shares of the heat on this mesh of 315 wavevectors, each with its number of equivalent wavevectors, its frequency, speed and lifetime, and their joint share: branch 3 at q = (0, 1/9, 0), ×2, 32 cm⁻¹, 4.2 km/s, 1.9 ps, 3.1%; branch 3 at q = (0, 0, 1/5), ×2, 32 cm⁻¹, 4.0 km/s, 1.7 ps, 2.8%; branch 1 at q = (1/7, 0, 0), ×2, 12 cm⁻¹, 1.6 km/s, 10 ps, 2.8%; branch 1 at q = (1/7, 0, 1/5), ×4, 18 cm⁻¹, 1.5 km/s, 7.2 ps, 2.8%; branch 2 at q = (0, 1/9, 0), ×2, 13 cm⁻¹, 1.9 km/s, 8.8 ps, 2.7%; branch 1 at q = (1/7, 1/9, 0), ×4, 20 cm⁻¹, 1.9 km/s, 4.5 ps, 2.5%; branch 2 at q = (1/7, 1/9, 0), ×4, 20 cm⁻¹, 1.7 km/s, 5.5 ps, 2.5%; branch 2 at q = (1/7, 0, 0), ×2, 15 cm⁻¹, 1.9 km/s, 6.2 ps, 2.3%. The modes nearest Γ also stand for the longer waves that the mesh misses, so their shares, and those of the lowest frequencies, depend on the mesh. The four-phonon rates are sampled at random, so the lifetime and share of a mode that is scattered mostly that way can be far off.", "It would be 24% higher without four-phonon scattering, the same with one isotope of each element, and the same by relaxation times. Tunnelling between modes gives 78% of it, or 0.65 W/(m K), which is left out of the shares of the heat above. Our own correction for the longest sound waves, which phono3py's mesh samples poorly, gives 3% of the conductivity. In grains of 100 nm, whose walls scatter every phonon, it is 0.83 W/(m K), or 99% as much. That includes 0.65 W/(m K) of tunnelling, which was calculated again with the walls' scattering added to the modes' widths. Of the heat in those grains, tunnelling aside, half is carried below 39 cm⁻¹ and nine tenths below 682, and the lowest three branches carry 54%. With tunnelling, the conductivity within such a grain is 0.45 W/(m K) along a, 0.99 along b and 1.04 along c. Tunnelling isn't calculated again for the mean values without four-phonon scattering and with one isotope of each element, but is held at 0.65 W/(m K).", "By the fitted force constants, the lowest optical mode at Γ is 31 cm⁻¹, moving the atoms mostly along b, with 91% of its kinetic energy on Pb; and the lowest mode of the waves that double the cell, at q = (0, 0, 1/2), is 30 cm⁻¹, moving the atoms mostly along b, with 90% of its kinetic energy on Pb. Under 40 cm⁻¹ the fit can be off by tens of cm⁻¹, and can hide a weak instability. A mode can be low because its atoms are heavy, so these shares needn't show which atom is held most loosely.", "At 600 K its phonons are strongly damped. Heat then also shifts their frequencies, which is left out, and can change the value by a third or more. The widths and the four-phonon share may be too high, and the conductivity too low, since the crystal has stiff bonds, with phonons up to 1494 cm⁻¹, and where such bonds swing, as in a molecular ion, this method can overstate four-phonon scattering.", "A separate calculation of its harmonic spectrum, by frozen waves, found no imaginary mode at its own wavevectors.", "The remaining notes are on the crystal's structure and ground state.", "The crystal's relaxation began in space group P2_1/c with 20 atoms in the primitive cell, and ended within 0.03 Å of the higher symmetry of space group Pnma."]}, "run_times": {"this_property": ["Drawing of randomly displaced supercells: 2 s on 4 vCPUs (Intel Xeon).", "r²SCAN single point, 60 runs: from 7 s (100 atoms, 2 k-points) to 18 s (100 atoms, 6 k-points) on 16 vCPUs (AMD EPYC), summing to 11 min.", "r²SCAN single point, 14 runs: from 16 s to 21 s (both of those: 60 atoms, 4 k-points) on 4 vCPUs (AMD EPYC), summing to 4.3 min.", "r²SCAN DFPT permittivity and Born charges with their ground state (20 atoms, 36 k-points, further k-points of its own for the field's response): 16 s on 16 vCPUs (Intel Xeon).", "phono3py and FourPhonon, phonon Boltzmann transport with three-phonon scattering and randomly sampled four-phonon processes, after a fit of force constants to given forces (20 atoms, 315 three-phonon q-points): 6.4 min on 16 vCPUs (Intel Xeon).", "Together these used 5.1 vCPU-hours."]}}